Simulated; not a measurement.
{"material": "amorphous Sn₆₀Zn₂₂In₁₂Zr₆ oxide", "family": "amorphous oxide semiconductors", "design": {"base": "Sn", "second": "Zn", "second_percent": 22, "third": "Zr", "third_percent": 6, "fourth": "In", "fourth_percent": 12}, "nominal_atomic_percent": {"In": 4.41, "O": 63.24, "Sn": 22.06, "Zn": 8.09, "Zr": 2.21}, "method": "One cell of this glass, which learned potentials quenched from the melt and DFT then relaxed. One cell's values scatter about the glass's. Springs kept the hot anions from pairing. So fast a quench leaves more disorder than a real glass has, and the composition may really crystallise or unmix. VASP then calculated the cells in r²SCAN+rVV10 at one k-point, without spin. A cell counts as relaxed if no force is over 0.15 eV/Å. A learned potential proposes how the ions follow a strain or a field, and directions in which it slides are pinned. That can leave one cell's modulus a fifth too high. The moduli are Voigt's averages, an upper bound. Neighbours are counted within 1.32 times the cation's usual distance to its three nearest anions, and their means are over the cations. The mean bond length averages each kind of bond's median. The formation energy is from the elements' crystals and molecules, whose runs had their own cutoff and k-meshes, with no correction. The electrons' responses are plain r²SCAN's. The spectrum is of independent electrons on a finer mesh, with the empty bands raised by HSE06's shift. Tauc's line is fitted where α is 30,000 to 200,000 per cm, and no gap is given where it ends well below the cells' lowest transitions. The index is at 633 nm, from ε∞ in a finite field, with that spectrum's dispersion.", "check_against_measurements": {"summary": "Against measurements on dense films and bulk glasses of oxides and oxynitrides, this method's mean error, and its root-mean-square error in a change, were: density 1% low and 5% (45 cases); Young's modulus 18% low and 21% (29 cases); index 1% high and 3% (34 cases); dielectric constant κ 3% low and 37% (76 cases); Tauc gap 13% low and 23% (31 cases, and 1 with no value). Over amorphous materials of all sorts, they were 1% high and 2% for 50 bond lengths, and 1% high and 13% for 53 coordination numbers. No formation energy or thermal conductivity was compared.", "properties": {"density": {"bar": "met", "least_change_taken_as_resolved": "12%"}, "Young's modulus": {"bar": "missed, with an error in a change of 21% (23% among films), against a bar of 11% and 64% for predicting no change", "least_change_taken_as_resolved": "26%"}, "refractive index": {"bar": "missed, with an error in a change of 4.1% among films, against a bar of 3.5% and 19% for predicting no change", "least_change_taken_as_resolved": "7%"}, "dielectric constant κ": {"bar": "missed, with an error in a change of 37% (45% among films), against a bar of 15% and 90% for predicting no change", "least_change_taken_as_resolved": "57%"}, "mean bond length": {"bar": "missed, with an error in a change of 2.7% among films, against a bar of 2% and 22% for predicting no change", "least_change_taken_as_resolved": "4%"}, "mean coordination number": {"bar": "missed, with an error in a change of 13% (15% among films), against a bar of 10% and 69% for predicting no change", "least_change_taken_as_resolved": "17%"}}}, "atoms_in_the_cell": {"In": 4, "O": 62, "Sn": 22, "Zn": 8, "Zr": 2}, "density_g_per_cm3": 6.489, "youngs_modulus_gpa": 123.783, "mean_coordination": 5.611, "mean_bond_length_angstrom": 2.067, "formation_energy_ev_per_atom": -1.857, "bulk_modulus_gpa": 125.153, "shear_modulus_gpa": 46.355, "failures": [], "structure_from_the_learned_potential": {"cubic_cell_side_angstrom": 10.702, "positions_angstrom": {"In": [[9.864, 7.17, 4.272], [6.906, 5.193, 2.278], [2.164, 6.382, 1.844], [1.262, 4.454, 4.631]], "O": [[5.044, 9.614, 0.519], [7.835, 7.755, 4.343], [5.115, 4.273, 1.26], [10.298, 5.571, 5.904], [8.885, 0.635, 6.484], [6.427, 8.492, 9.369], [0.865, 0.537, 5.826], [3.407, 8.671, 6.909], [5.574, 3.128, 8.284], [7.628, 0.015, 0.968], [0.063, 2.942, 10.618], [6.429, 9.413, 2.923], [5.906, 5.457, 4.082], [3.415, 10.093, 4.585], [1.55, 2.681, 3.262], [2.285, 4.732, 0.622], [8.945, 8.775, 10.557], [9.668, 2.535, 2.317], [8.359, 3.432, 8.127], [0.64, 8.183, 5.602], [4.805, 3.664, 5.753], [6.053, 5.417, 9.71], [2.506, 2.24, 8.76], [3.676, 7.303, 9.472], [8.203, 0.762, 3.594], [6.001, 0.531, 5.217], [2.907, 10.179, 9.332], [0.354, 10.184, 8.401], [4.094, 1.979, 3.518], [5.893, 0.353, 7.972], [7.339, 2.767, 5.791], [2.935, 4.979, 3.28], [2.594, 2.107, 0.78], [2.85, 10.199, 1.838], [10.113, 3.056, 5.036], [7.564, 5.715, 6.456], [8.571, 5.193, 3.751], [5.256, 1.435, 10.57], [2.198, 3.034, 5.825], [4.536, 7.786, 4.361], [8.832, 5.988, 9.014], [7.602, 2.802, 0.045], [2.598, 6.181, 5.736], [0.19, 4.586, 8.696], [6.365, 8.882, 6.161], [0.421, 5.79, 3.155], [9.453, 9.677, 4.845], [4.143, 7.301, 1.54], [6.795, 3.015, 2.911], [1.379, 7.215, 8.223], [0.303, 0.113, 0.626], [3.496, 1.003, 6.632], [8.16, 0.55, 9.154], [6.887, 7.132, 1.318], [2.089, 8.152, 3.162], [5.105, 6.286, 6.919], [1.268, 7.931, 0.634], [8.701, 4.992, 0.959], [9.291, 8.068, 7.46], [9.782, 8.462, 2.523], [0.63, 0.349, 3.205], [3.104, 4.683, 8.311]], "Sn": [[7.893, 1.781, 1.822], [3.265, 6.61, 7.661], [3.674, 3.007, 7.266], [8.642, 4.311, 5.556], [4.775, 10.139, 6.487], [2.588, 8.177, 5.098], [10.3, 9.625, 6.677], [9.929, 1.095, 4.639], [5.728, 3.452, 10.29], [3.533, 0.42, 0.207], [2.46, 1.297, 4.632], [9.146, 4.135, 9.888], [10.374, 6.347, 7.768], [1.728, 3.822, 9.713], [6.456, 10.464, 9.92], [5.772, 2.423, 4.517], [6.279, 6.953, 5.372], [0.865, 9.361, 1.972], [0.723, 1.84, 1.595], [7.442, 9.819, 4.66], [8.013, 8.737, 1.624], [7.538, 1.671, 7.576]], "Zn": [[9.852, 4.548, 2.396], [1.996, 8.482, 9.654], [8.183, 7.788, 9.092], [3.43, 3.485, 2.119], [9.782, 10.393, 9.868], [1.909, 0.546, 7.988], [4.113, 5.241, 4.721], [6.388, 5.011, 7.811]], "Zr": [[5.327, 7.19, 10.54], [4.375, 8.959, 2.62]]}}, "structure_relaxed_by_dft": {"cubic_cell_side_angstrom": 10.686, "positions_angstrom": {"In": [[9.844, 7.164, 4.268], [6.908, 5.185, 2.281], [2.149, 6.376, 1.842], [1.266, 4.451, 4.624]], "O": [[5.036, 9.594, 0.522], [7.815, 7.741, 4.304], [5.086, 4.286, 1.257], [10.298, 5.562, 5.896], [8.888, 0.646, 6.503], [6.401, 8.477, 9.345], [0.879, 0.519, 5.852], [3.411, 8.656, 6.906], [5.588, 3.105, 8.262], [7.61, 0.019, 0.972], [0.053, 2.916, 10.586], [6.402, 9.411, 2.914], [5.909, 5.429, 4.084], [3.407, 10.069, 4.563], [1.557, 2.69, 3.243], [2.235, 4.722, 0.63], [8.909, 8.758, 10.532], [9.659, 2.543, 2.31], [8.384, 3.434, 8.087], [0.638, 8.184, 5.593], [4.799, 3.658, 5.741], [6.041, 5.406, 9.692], [2.499, 2.218, 8.737], [3.656, 7.284, 9.475], [8.198, 0.77, 3.589], [5.994, 0.531, 5.207], [2.927, 10.157, 9.291], [0.368, 10.133, 8.413], [4.089, 1.957, 3.508], [5.89, 0.347, 7.96], [7.342, 2.756, 5.767], [2.927, 4.985, 3.28], [2.588, 2.107, 0.749], [2.831, 10.2, 1.828], [10.118, 3.045, 5.042], [7.571, 5.719, 6.454], [8.567, 5.17, 3.757], [5.253, 1.435, 10.56], [2.195, 3.017, 5.81], [4.529, 7.762, 4.362], [8.823, 5.982, 9.006], [7.589, 2.817, 0.034], [2.583, 6.163, 5.741], [0.206, 4.581, 8.684], [6.368, 8.866, 6.152], [0.419, 5.803, 3.157], [9.425, 9.66, 4.854], [4.118, 7.306, 1.541], [6.761, 3.0, 2.875], [1.378, 7.207, 8.209], [0.269, 0.119, 0.654], [3.507, 0.999, 6.61], [8.149, 0.569, 9.15], [6.866, 7.124, 1.328], [2.089, 8.144, 3.159], [5.102, 6.272, 6.911], [1.249, 7.928, 0.631], [8.697, 5.001, 0.953], [9.269, 8.051, 7.435], [9.762, 8.478, 2.529], [0.641, 0.356, 3.237], [3.115, 4.662, 8.315]], "Sn": [[7.893, 1.784, 1.809], [3.267, 6.594, 7.661], [3.671, 2.994, 7.248], [8.647, 4.299, 5.569], [4.777, 10.117, 6.483], [2.581, 8.16, 5.1], [10.286, 9.61, 6.681], [9.912, 1.09, 4.659], [5.703, 3.451, 10.277], [3.529, 0.415, 0.189], [2.45, 1.278, 4.609], [9.135, 4.134, 9.87], [10.363, 6.335, 7.757], [1.73, 3.792, 9.7], [6.448, 10.446, 9.902], [5.765, 2.425, 4.501], [6.278, 6.938, 5.365], [0.86, 9.352, 1.981], [0.726, 1.848, 1.589], [7.421, 9.806, 4.638], [7.997, 8.726, 1.619], [7.523, 1.682, 7.57]], "Zn": [[9.853, 4.554, 2.386], [1.969, 8.482, 9.629], [8.152, 7.773, 9.051], [3.425, 3.48, 2.128], [9.765, 10.382, 9.856], [1.905, 0.531, 7.941], [4.108, 5.251, 4.715], [6.388, 5.003, 7.799]], "Zr": [[5.312, 7.182, 10.535], [4.357, 8.956, 2.628]]}}, "run_times": ["melt and quench on the learned potential PET-MAD-S 1.6 (with VASP's single points, to correct its pressure), 6 runs (98 to 103 atoms): 2,655 to 5,039 s each on 16 vCPUs (AMD EPYC, Intel Xeon).", "r²SCAN+rVV10 relaxation in VASP, 6 runs (98 to 103 atoms): 940 to 3,104 s each on 16 vCPUs (AMD EPYC).", "r²SCAN response to a field in VASP, 4 runs (98 to 103 atoms): 1,878 to 3,790 s each on 16 vCPUs (AMD EPYC).", "r²SCAN+rVV10 force constants in VASP, 4 runs (98 to 103 atoms): 1,629 to 2,992 s each on 16 vCPUs (AMD EPYC, Intel Xeon).", "r²SCAN+rVV10 elastic constants in VASP, 6 runs (98 to 103 atoms): 2,450 to 4,704 s each on 16 vCPUs (AMD EPYC).", "HSE06 levels in VASP, 4 runs (98 to 103 atoms): 317 to 492 s each on 16 vCPUs (AMD EPYC).", "r²SCAN optical spectrum in VASP, 4 runs (98 to 103 atoms): 1,482 to 2,334 s each on 16 vCPUs (AMD EPYC)."]}